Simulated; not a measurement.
{"series": "Core levels after a step on α-cristobalite SiO₂(101) with 4.9 single silanols per nm²: first Cu(hfac)₂ binds at O–H and loses hfac as Hhfac; and in this step HY replaces the grafted group's hfac with Y, releasing Hhfac", "what_changes": "the molecule HY", "about": "These values are gathered from the members' own records, and the series may have further members that aren't given here. A pair of members is compared in the methods that have both. The methods disagree on it if two put it in opposite orders, each by more than any stated margin, and it's otherwise too close to tell if one is within that margin. Signs are counted likewise. A percentage is null where the mean size is within the margin. Agreement between methods doesn't show that they're right.", "quantities": [{"quantity": "Cu 2p3/2 binding energy from the clean face's vacuum level, in eV", "methods_and_checks": ["Plane-wave PAW DFT in VASP 6.6.1, as the difference of total energies with and without a core hole, corrected on a surface for the hole's periodic images. Each functional takes the same structure, which r²SCAN+rVV10 in our DFT code relaxed, mostly from a learned potential's proposal. Each element's binding energies are tied to one measured line, so the functionals' agreement on their size shows little, and it's their changes between members that test them. The runs have a frozen core, and on our test molecules r²SCAN's 2p shifts of Al, Si, P and S were on average 6 to 7% larger than all-electron PySCF's, by up to 0.6 eV, and some metals' were off by as large a share or more. A small shift whose initial- and final-state parts nearly cancel can be off by a larger one. A member with unlike atoms of an element gives the sort that its note names. Unless the quantity names an element, that atom can be of another element from one member to the next, as the one that binds comes first. Outside metals each face has its own zero, its vacuum level, so a change of binding energy between faces includes that of their potentials, and spectra wouldn't show it as it stands. Members can differ in their site and coverage, and their own records have the known errors."], "members": [{"member": "HCOOH", "note": "2p3/2 of Cu in CHCuO2, bonded to 2 O and C, and to 2 O of the surface; its own record has a doubt; its sort is unchecked against measurements. Its energy was slow to settle, probably as electrons drifted into a level that the hole pulls down, so every functional's value may include some or all of that transfer.", "HSE06": 940.7, "PBEsol": 939.76}, {"member": "N₂H₄", "note": "2p3/2 of Cu in CuH3N2, bonded to N, and to O of the surface; its sort is unchecked against measurements", "r²SCAN": 939.16, "HSE06": 939.22, "PBEsol": 939.16}]}, {"quantity": "shift from the substrate's own line, of a surface atom that the species has changed, in eV", "methods_and_checks": ["Plane-wave PAW DFT in VASP 6.6.1, as the difference of total energies with and without a core hole, corrected on a surface for the hole's periodic images. Each functional takes the same structure, which r²SCAN+rVV10 in our DFT code relaxed, mostly from a learned potential's proposal. Each element's binding energies are tied to one measured line, so the functionals' agreement on their size shows little, and it's their changes between members that test them. The runs have a frozen core, and on our test molecules r²SCAN's 2p shifts of Al, Si, P and S were on average 6 to 7% larger than all-electron PySCF's, by up to 0.6 eV, and some metals' were off by as large a share or more. A small shift whose initial- and final-state parts nearly cancel can be off by a larger one. A member with unlike atoms of an element gives the sort that its note names. Unless the quantity names an element, that atom can be of another element from one member to the next, as the one that binds comes first. Outside metals each face has its own zero, its vacuum level, so a change of binding energy between faces includes that of their potentials, and spectra wouldn't show it as it stands. Members can differ in their site and coverage, and their own records have the known errors."], "members": [{"member": "HCOOH", "note": "1s of surface O bonded to Si, and to Cu of the species; its sort is unchecked against measurements", "r²SCAN": -1.74, "HSE06": -1.7, "PBEsol": -1.63}, {"member": "N₂H₄", "note": "1s of surface O bonded to Si, and to Cu of the species; its sort is unchecked against measurements", "r²SCAN": -1.46, "HSE06": -1.57, "PBEsol": -1.31}], "agreement": {"margin": 0.1, "all methods": {"on_each_member's_sign": {"agree": 2, "disagree": 0}, "on_each_pair's_order": {"agree": 1, "disagree": 0}}, "HSE06 against r²SCAN": {"on_each_member's_sign": {"agree": 2, "disagree": 0}, "on_each_pair's_order": {"agree": 1, "disagree": 0}, "mean_difference": -0.035, "mean_absolute_difference_as_percent_of_the_mean_size": 4.7, "mean_absolute_difference_in_changes_between_members_as_percent_of_their_mean_size": 53.6}, "PBEsol against r²SCAN": {"on_each_member's_sign": {"agree": 2, "disagree": 0}, "on_each_pair's_order": {"agree": 1, "disagree": 0}, "mean_difference": 0.13, "mean_absolute_difference_as_percent_of_the_mean_size": 8.1, "mean_absolute_difference_in_changes_between_members_as_percent_of_their_mean_size": 14.3}}}]}